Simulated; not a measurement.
{"formula": "Sc5ZnIn4", "space_group": "P4/mmm", "property": "altermagnetism and spin splitting", "method": {"name": "r²SCAN", "program": "dft", "known_error": "Its classing of a given order agreed with a second analysis for all 137 antiferromagnets in our tests, so it is as sure as the calculated order and structure."}, "notes": ["The remaining notes are on the crystal's structure and ground state.", "r²SCAN can give a metal moments that are too large, or that the real one lacks, and can choose the wrong order."], "caution": "The crystal's structure or ground state is in some doubt; see the notes after the results.", "structure": {"cell": {"a": 3.306, "c": 19.715}, "sites": [["Sc", "1a", 0, 0, 0], ["Sc", "2g", 0, 0, 0.2099], ["Sc", "2g", 0, 0, 0.416], ["Zn", "1d", 0.5, 0.5, 0.5], ["In", "2h", 0.5, 0.5, 0.1051], ["In", "2h", 0.5, 0.5, 0.314]], "relaxed_in": "r²SCAN", "starting_structure": "a calculated one from the Alexandria database"}, "values": {"is_altermagnet": false, "largest_spin_moment_within_a_sphere_μB": 0.37}, "ground_state": {"method": "r²SCAN", "program": "dft", "energy_above_hull_meV_per_atom": 11, "magnetic_order": "antiferromagnetic", "kind_of_order_is_decided_in_this_method": false}, "notes_on_the_results": {"notes": ["In the calculated order, spins are opposed in 1/5 of the Sc3–Sc3 pairs at 3.31 Å and in all of the Sc2–Sc3 pairs at 4.06 Å. An element's sites are numbered as they come in the structure. The real crystal's pattern can be another.", "It isn't an altermagnet, since a translation takes one spin's atoms to the other's, which makes the two spins' bands the same at every k-point. None of the orders that were searched is one.", "The remaining notes are on the crystal's structure and ground state.", "The magnetic order is undecided, since the lowest states are too close to rank with confidence."]}}